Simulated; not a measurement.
{"formula": "RbZn2NpCl8", "space_group": "R-3", "property": "Bader charges", "method": {"name": "r²SCAN+U (U = 1 eV on Np), with Bader's analysis of the density", "program": "our DFT code", "known_error": "In our tests on over 100 crystals, our DFT code's and VASP's mean charges of an element differed by 0.01 e in the median, and by about 0.3 e at most, in perchlorates, where our DFT code's match a calculation with all the electrons."}, "notes": ["A Bader charge is not an oxidation state: in a salt it's usually smaller, and in an alloy it also counts how the atoms share the space.", "Our own script averages the atoms' charges, and gives any maximum of the density on a bond between two like atoms of a non-metal or metalloid to those atoms.", "The values leave out spin–orbit coupling.", "The remaining notes are on the crystal's structure and ground state.", "The ground state's moments on neptunium are the spins alone, without the orbital moments that spin–orbit coupling brings. The real moments on neptunium, and their order, may be quite different, or they may vanish.", "r²SCAN+U can choose the wrong magnetic order, or give one to a crystal that really has none."], "caution": "The crystal's structure or ground state is in some doubt; see the notes after the results.", "values": {"mean_charges_e": {"Rb": 0.91, "Zn": 1.18, "Np": 2.15, "Cl": -0.68}, "mean_basin_volumes_Å3": {"Rb": 31.3, "Zn": 12.7, "Np": 21.3, "Cl": 32.8}}, "structure": {"cell": {"a": 6.436, "c": 28.526}, "sites": [["Rb", "3a", 0, 0, 0], ["Zn", "6c", 0, 0, 0.255], ["Np", "3b", 0, 0, 0.5], ["Cl", "6c", 0, 0, 0.3315], ["Cl", "18f", 0.0051, 0.3473, 0.558]], "relaxed_in": "r²SCAN+U (U = 1 eV on Np)", "starting_structure": "a calculated one from the Alexandria database"}, "ground_state": {"method": "r²SCAN+U", "program": "our DFT code", "energy_above_hull_meV_per_atom": 47, "magnetic_order": "ferromagnetic", "kind_of_order_is_decided_in_this_method": false}, "notes_on_the_results": {"notes": ["The remaining notes are on the crystal's structure and ground state.", "The magnetic order is undecided, since the lowest states are too close to rank with confidence."]}, "run_times": {"this_property": ["Our DFT code, r²SCAN+U single point with Bader charges (12 atoms, 200 k-points, spin-polarised): 35 s on 16 vCPUs (Intel Xeon)."]}}